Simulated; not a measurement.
{"formula": "LaYMn4Ge4", "space_group": "P4/mmm", "property": "electric field gradients and quadrupole couplings", "method": {"name": "r²SCAN", "program": "dft", "known_error": "In our tests on 74 crystals, none a known magnet or with a U, 83 quadrupole couplings lay typically 10% from the measured ones, but small ones can be far off, and in four salts with nearly degenerate d orbitals Fe's Mössbauer splittings were mostly 1.6 to 3 times too large."}, "notes": ["The gradients are for atoms at rest. Vzz is the tensor's principal value of largest size. A coupling is the size of eQVzz/h, for the isotope's tabulated quadrupole moment Q (Stone, IAEA, INDC(NDS)-0833, 2021). A site's number counts its element's sites in the structure's order.", "The gradients are those of the magnetic state, whose order, uneven filling of the orbitals or slight distortion can give a site a gradient or an asymmetry that the structure's symmetry forbids. Where it makes a site's atoms differ, the largest is given. An NQR line leaves out the hyperfine field of that order, which would split it.", "The remaining notes are on the crystal's structure and ground state.", "r²SCAN can give a metal moments that are too large, or that the real one lacks, and can choose the wrong order.", "r²SCAN's large moments on Mn made several metals' volumes over 5% too large in our tests."], "caution": "Some of these results are doubtful; see the notes after them.", "structure": {"cell": {"a": 4.155, "c": 10.949}, "sites": [["La", "1a", 0, 0, 0], ["Y", "1d", 0.5, 0.5, 0.5], ["Mn", "4i", 0, 0.5, 0.2572], ["Ge", "2g", 0, 0, 0.386], ["Ge", "2h", 0.5, 0.5, 0.123]], "relaxed_in": "r²SCAN", "starting_structure": "a guess, made by putting other elements into another crystal's structure, and relaxing or resizing it with learned potentials"}, "values": {"sites": {"La": {"Vzz_1e21_V_per_m2": 0.42, "asymmetry": 0.0, "isotope": "139La", "quadrupole_coupling_size_MHz": 2.07, "highest_NQR_line_MHz": 0.444}, "Y": {"Vzz_1e21_V_per_m2": -2.2, "asymmetry": 0.0}, "Mn": {"Vzz_1e21_V_per_m2": 0.33, "asymmetry": 0.75, "Vzz_axis": "at right angles to c", "isotope": "55Mn", "quadrupole_coupling_size_MHz": 2.62, "highest_NQR_line_MHz": 0.723}, "Ge1": {"Vzz_1e21_V_per_m2": 8.73, "asymmetry": 0.0, "isotope": "73Ge", "quadrupole_coupling_size_MHz": 41.4, "highest_NQR_line_MHz": 6.9}, "Ge2": {"Vzz_1e21_V_per_m2": 11.2, "asymmetry": 0.0, "isotope": "73Ge", "quadrupole_coupling_size_MHz": 53.3, "highest_NQR_line_MHz": 8.88}}}, "ground_state": {"method": "r²SCAN", "program": "dft", "energy_above_hull_meV_per_atom": 0, "magnetic_order": "antiferromagnetic"}, "notes_on_the_results": {"notes": ["By Löwdin's projections, Mn's d orbitals hold 5.60 electrons, and dxy + dx²−y² − (dxz + dyz)/2 − dz² is +0.03, with z along the axis of Vzz. These counts move charge from anions to cations, so they compare only between sites with like neighbours, and to about 0.03 electron. A positive imbalance makes Vzz more positive, but uneven p orbitals, which aren't counted, often outweigh it.", "At La, Y, Ge1 and Ge2, a coarser mesh of k-points may change the gradient by up to a quarter, or by 0.04 × 10²¹ V/m² where it is small."]}, "run_times": {"this_property": ["r²SCAN single point with electric field gradients, 2 runs (20 atoms, spin-polarised): 46 s (288 k-points) and 73 s (484 k-points) on 16 vCPUs (AMD EPYC).", "r²SCAN single point (20 atoms, 288 k-points, spin-polarised): 72 s on 16 vCPUs (AMD EPYC).", "Together these used 51 vCPU-minutes."]}}